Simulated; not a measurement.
{"formula": "Zr3ZnIn", "space_group": "P2_1/m", "property": "orbital make-up of the electronic states", "method": {"name": "r²SCAN, with Löwdin's projections of the states", "program": "our DFT code", "known_error": "In our tests on 61 crystals, our DFT code and VASP agreed within 0.05 eV on a centre and 1 point on a share nine times in ten, but another choice of orbitals often changes a share by 10 to 60% of itself, and typically moves a centre by 0.1 eV, or by 0.3 for an early metal's d and 0.7 for a metal's p."}, "notes": ["Our DFT code projects the states on free atoms' orbitals, made orthogonal by Löwdin's method, and our own script averages over energy, so counts and shares are approximate.", "A shell's centre is the mean energy of the middle 80% of its filled states, over all its element's atoms, and its marks are the means around their 10% and 90% points. Its count includes its share of the bonds, so a formally empty shell has one too.", "In our tests against measurement (in arXiv:1505.05245 and arXiv:2007.11150), r²SCAN put the d states of Zn and Cd 1.6 to 3.2 eV too high.", "Energies are from the Fermi level, and states are counted down to −17 eV. A shell may have gaps between its marks, so its centre is a mean and needn't be a level. Weight in a distant band can pull a mark far out, and the centre too.", "Densities of states are of both spins, and are converged to about 5%, except beside narrow peaks and in dips. Those at the Fermi level are averaged over about 0.1 eV, so beside a steep edge they take in its tail.", "The rest of the states lies in shells that aren't named, such as most elements' outer s, or in no orbital, as between the atoms. Most metals' empty p shells aren't projected on, so their neighbours' counts and shares take in part of that weight.", "These states are calculated without spin–orbit coupling, which would split In 5p."], "structure": {"cell": {"a": 5.782, "b": 4.903, "c": 7.677, "beta": 105.71}, "sites": [["Zr", "2e", 0.1481, 0.25, 0.4919], ["Zr", "2e", 0.308, 0.25, 0.924], ["Zr", "2e", 0.7288, 0.25, 0.7385], ["Zn", "2e", 0.9475, 0.25, 0.1171], ["In", "2e", 0.5948, 0.25, 0.3144]], "relaxed_in": "r²SCAN", "starting_structure": "a calculated one from the Alexandria database"}, "values": {"filled_shells": {"Zr 4d": {"electrons_per_atom": 3.2, "centre_eV": -1.47, "lower_mark_eV": -4.2, "upper_mark_eV": -0.3}, "Zn 3d": {"electrons_per_atom": 9.9, "centre_eV": -7.35, "lower_mark_eV": -7.5, "upper_mark_eV": -7.2}, "In 5s": {"electrons_per_atom": 1.2, "centre_eV": -6.1, "lower_mark_eV": -7.5, "upper_mark_eV": -3.1}, "In 5p": {"electrons_per_atom": 2.6, "centre_eV": -2.26, "lower_mark_eV": -4.7, "upper_mark_eV": -0.7}}, "states_at_the_fermi_level_per_eV_per_atom": 0.57, "mean_states_per_eV_per_atom_in_ranges_from_the_fermi_level": {"−1.5 to 0 eV": 0.93, "−0.3 to 0 eV": 0.7, "0 to 0.3 eV": 0.69, "0 to 1.5 eV": 0.76}, "shares_at_the_fermi_level_percent": {"Zr 4d": 82, "In 5p": 7, "In 5s": 1, "the rest": 10}, "states_at_the_fermi_level_per_eV_per_atom_of_its_element": {"Zr 4d": 0.78, "Zn 3d": 0.012, "In 5s": 0.025, "In 5p": 0.19}}, "ground_state": {"method": "r²SCAN", "program": "our DFT code", "energy_above_hull_meV_per_atom": 70, "magnetic_order": "none"}, "notes_on_the_results": {"notes": ["Within 1.5 eV of the Fermi level the density of states, per eV and atom and averaged over about 0.1 eV, is highest (1.29) at −0.50 eV. It stays above half of that from −2.33 to −0.08 eV, which reaches beyond those 1.5 eV. Within 1.5 eV of the Fermi level it is lowest (0.57) at the Fermi level."]}, "run_times": {"this_property": ["Our DFT code, r²SCAN single point with density of states (10 atoms, 245 k-points, 1,512-point k-mesh for the density of states): 45 s on 16 vCPUs (AMD EPYC)."]}}